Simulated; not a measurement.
{"formula": "SrB2S4", "space_group": "Cc", "property": "spin–orbit splittings at the band edges", "method": {"name": "r²SCAN with spin–orbit coupling", "program": "dft", "known_error": "In our tests on 11 semiconductors with no atom heavier than tellurium, r²SCAN's split-off energies were typically 5% under the measured ones (in Carrier and Wei, arXiv:cond-mat/0403409), while its gaps are usually too narrow, and its spin splittings have had only one test against measurement (Sakano et al., arXiv:1205.3005)."}, "notes": ["The bands, and so the gap, were made self-consistent with spin–orbit coupling, with no atom moved.", "Coordinates of k are in the reciprocal axes of the conventional cell.", "The remaining notes are on the crystal's structure and ground state.", "The gap in r²SCAN is typically 20 to 30% too narrow, by our tests."], "values": {"r²SCAN_gap_without_the_coupling_eV": 3.02, "r²SCAN_gap_with_the_coupling_eV": 3.02, "valence_top_at": "zone-boundary point k = (0, 1, 0)", "conduction_bottom_at": "near k = (0.44, 0.02, −0.48)", "valence_spin_splitting_meV": 0, "valence_spin_splitting_coefficient_α_eV_Å": "under 0.05", "conduction_spin_splitting_meV": 2}, "structure": {"cell": {"a": 6.527, "b": 15.274, "c": 6.018, "beta": 109.6}, "sites": [["Sr", "4a", 0, 0.157, 0], ["B", "4a", 0.0759, 0.4813, 0.8921], ["B", "4a", 0.3023, 0.1357, 0.5715], ["S", "4a", 0.0993, 0.2189, 0.5142], ["S", "4a", 0.2606, 0.4921, 0.7073], ["S", "4a", 0.3189, 0.0555, 0.7965], ["S", "4a", 0.4671, 0.1373, 0.381]], "relaxed_in": "r²SCAN", "starting_structure": "a guess, made by putting other elements into another crystal's structure, and relaxing or resizing it with learned potentials"}, "ground_state": {"method": "r²SCAN", "program": "dft", "energy_above_hull_meV_per_atom": 9, "magnetic_order": "none"}, "notes_on_the_results": {"notes": ["Without the coupling, neither edge is a threefold level that lies clear of the other bands, so no split-off energy is given.", "Spins at the valence edge: the band's two branches lie within 1 meV of each other. Near the zone-boundary point k = (0, 1, 0) they have no splitting that is linear in k, or one with a coefficient under 0.05 eV Å. The fit gives about 0.034, which is too small to be resolved here.", "Spins at the conduction edge: the band's two branches lie 1.7 meV apart. The edge is a valley away from the k-points at which time reversal makes them meet, so it has no linear coefficient.", "The remaining notes are on the crystal's structure and ground state.", "The crystal lies 9 meV per atom above another structure of this formula, a measured one (COD 4027828) in space group P2_1/c."]}, "run_times": {"this_property": ["r²SCAN+SOC single point with band energies (14 atoms, 40 k-points, with a search for the band edges over many further k-points): 36 s on 16 vCPUs (AMD EPYC)."]}}